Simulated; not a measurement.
{"formula": "C17H40N8O10", "space_group": "C2", "property": "relaxed structure and formation energy", "method": {"name": "r²SCAN+rVV10", "program": "dft", "known_error": "On molecular and organic crystals with hydrogen in our tests, none with a Hubbard U, it put 14 formation energies 0.1 eV per atom below their measured enthalpies, and made volumes 5% too small, on average. Its competing phases and elements may have used any of our builds. Put on one zero, their energies agreed within 0.13 meV per atom in nine of ten, but about one magnetic run in fifty ended in another state."}, "notes": ["The hull is built from a list of measured and predicted phases of these elements, in the same method. Most of those were relaxed by a learned potential and then loosely by DFT, which in a few left the potential's cell as it was.", "The formation energy leaves out zero-point energy, which matters with so much hydrogen, and in our tests those of compounds rich in N–H bonds lay 0.06 to 0.19 eV per atom below their measured enthalpies.", "The cohesive energy is relative to free atoms, and not to free molecules.", "An organic compound can lie far above the hull and still keep, since its bonds change only over high barriers.", "The groups are judged by their atoms' distances, and leave out bonds to metals.", "A label such as C1 counts that element's sites, in the structure's order.", "The formation energy is relative to graphite, H₂ molecules, O₂ molecules and N₂ molecules.", "Our list of phases has no other structure of this formula, so none was compared.", "In a crystal of molecules, the gap in r²SCAN+rVV10 was typically 35 to 45% narrower than by G₀W₀ in our tests."], "values": {"formation_energy_eV_per_atom": -0.489, "energy_above_hull_meV_per_atom": 82, "cohesive_energy_eV_per_atom": 4.37, "band_gap_eV": 5.05, "gap_is_direct": true, "least_direct_gap_eV": 5.05, "density_g_per_cm3": 1.42, "volume_Å3_per_atom": 8.08, "magnetic_order": "none", "covalent_groups_of_non_metals_per_formula_unit": {"C5H6O4": 1, "C6H15N4O2": 2, "H2O": 2}, "dimensions_of_bonding": 0, "is_polar": true, "nearest_neighbours_Å": {"H–O": 0.98, "H–N": 1.02, "C–H": 1.09, "C–O": 1.25, "C–N": 1.33}, "neighbours": {"C1, C3, C5 and C7": "2 H at 1.09 to 1.10 Å (106 to 108° apart) and 2 C at 1.52 to 1.53 Å (C–C–C 109 to 116°)", "C2": "1 H at 1.09 Å, 1 N at 1.49 Å and 2 C at 1.53 Å", "C4 and C6": "2 O at 1.25 to 1.26 Å (124 to 125° apart) and 1 C at 1.52 to 1.53 Å", "C8": "2 H at 1.09 Å (107° apart), 1 N at 1.46 Å and 1 C at 1.52 Å (N–C–C 109°)", "C9": "3 N at 1.33 Å", "H1, H2, H3, H7, H8, H9, H10, H13, H14 and H17": "1 C at 1.09 to 1.10 Å", "H4, H5 and H6": "1 N at 1.04 to 1.05 Å, facing 1 O at 1.64 to 1.72 Å (N–H···O 165 to 178°)", "H11, H12, H16, H19 and H20": "1 N at 1.02 to 1.03 Å, facing 1 O at 1.76 to 1.99 Å (N–H···O 148 to 177°)", "H15": "1 O at 0.98 Å, facing 1 O at 1.73 Å (O–H···O 164°)", "H18": "1 O at 0.98 Å, facing 1 O at 1.86 Å (O–H···O 173°)", "O1, O2, O3 and O4": "1 C at 1.25 to 1.26 Å", "O5": "2 H at 0.98 Å (105° apart)", "N1": "3 H (2 at 1.04 and 1 at 1.05 Å) and 1 C at 1.49 Å", "N2 and N3": "2 H at 1.02 to 1.03 Å (117 to 119° apart) and 1 C at 1.33 Å", "N4": "1 H at 1.03 Å and 2 C at 1.33 and 1.46 Å (C–N–C 124°)"}, "lowest_mixture_of_other_formulas": [{"formula": "NH3·H2O", "space_group": "Pbca", "share_of_atoms": 0.56, "formation_energy_eV_per_atom": -0.675}, {"formula": "(NH4)2CO3·H2O", "space_group": "Pnma", "share_of_atoms": 0.227, "formation_energy_eV_per_atom": -0.855, "structure_is_from": "OQMD"}, {"formula": "C", "share_of_atoms": 0.213}], "energy_above_that_mixture_meV_per_atom": 82}, "structure": {"cell": {"a": 18.482, "b": 4.945, "c": 13.491, "beta": 100.75}, "sites": [["C", "2a", 0, 0, 0], ["C", "4c", 0.0338, 0.5744, 0.3493], ["C", "4c", 0.0529, 0.1665, 0.9498], ["C", "4c", 0.076, 0.4619, 0.4495], ["C", "4c", 0.0883, 0.6514, 0.2817], ["C", "4c", 0.1019, 0.9748, 0.9038], ["C", "4c", 0.1349, 0.4215, 0.2522], ["C", "4c", 0.1888, 0.5287, 0.1891], ["C", "4c", 0.2174, 0.3872, 0.7881], ["H", "4c", -0.0063, 0.4261, 0.3126], ["H", "4c", 0.0228, 0.2992, 0.8914], ["H", "4c", 0.0329, 0.8666, 0.0557], ["H", "4c", 0.0351, 0.8983, 0.7018], ["H", "4c", 0.0303, 0.9733, 0.4009], ["H", "4c", 0.0443, 0.7835, 0.5868], ["H", "4c", 0.0568, 0.7438, 0.2132], ["H", "4c", 0.0877, 0.2937, 0.0058], ["H", "4c", 0.0998, 0.2686, 0.2083], ["H", "4c", 0.1244, 0.809, 0.3209], ["H", "4c", 0.1424, 0.6892, 0.7578], ["H", "4c", 0.1577, 0.5119, 0.6507], ["H", "4c", 0.1585, 0.6406, 0.1246], ["H", "4c", 0.1651, 0.3188, 0.3192], ["H", "4c", 0.1735, 0.111, 0.5125], ["H", "4c", 0.1956, 0.5786, 0.9123], ["H", "4c", 0.2173, 0.3621, 0.1592], ["H", "4c", 0.2403, 0.9174, 0.5137], ["H", "4c", 0.227, 0.8696, 0.0653], ["H", "4c", 0.2546, 0.6679, 0.3261], ["O", "4c", 0.0859, 0.21, 0.4548], ["O", "4c", 0.0936, 0.9599, 0.8088], ["O", "4c", 0.1013, 0.6276, 0.5172], ["O", "4c", 0.1465, 0.8314, 0.9634], ["O", "4c", 0.2271, 0.0972, 0.5353], ["N", "4c", 0.0066, 0.8241, 0.6331], ["N", "4c", 0.1666, 0.531, 0.727], ["N", "4c", 0.2261, 0.4272, 0.8873], ["N", "4c", 0.2413, 0.7084, 0.2504]], "relaxed_in": "r²SCAN+rVV10", "before_relaxation": {"source": "a measured one from the Crystallography Open Database", "space_group": "C2", "cell": {"a": 19.008, "b": 5.073, "c": 13.672, "beta": 101.11}, "sites": [["C", "2a", 0, 0, 0], ["C", "4c", 0.0386, 0.6304, 0.3493], ["C", "4c", 0.0511, 0.1617, 0.9511], ["C", "4c", 0.0751, 0.5116, 0.4493], ["C", "4c", 0.0944, 0.7127, 0.2878], ["C", "4c", 0.0994, 0.9798, 0.9052], ["C", "4c", 0.1369, 0.4863, 0.2542], ["C", "4c", 0.1883, 0.5864, 0.1913], ["C", "4c", 0.2174, 0.4282, 0.7878], ["H", "4c", 0.0059, 0.5005, 0.3119], ["H", "4c", 0.0239, 0.2735, 0.8998], ["H", "4c", 0.026, 0.8472, 0.049], ["H", "4c", 0.0277, 0.9274, 0.6914], ["H", "4c", 0.028, 0.9966, 0.3932], ["H", "4c", 0.0318, 0.8328, 0.5923], ["H", "4c", 0.0701, 0.8069, 0.2292], ["H", "4c", 0.0801, 0.2742, 0.0004], ["H", "4c", 0.1041, 0.361, 0.2159], ["H", "4c", 0.1278, 0.8344, 0.3271], ["H", "4c", 0.1407, 0.6741, 0.7543], ["H", "4c", 0.1568, 0.5313, 0.666], ["H", "4c", 0.1621, 0.6856, 0.1353], ["H", "4c", 0.1635, 0.3957, 0.3122], ["H", "4c", 0.173, 0.1612, 0.506], ["H", "4c", 0.2036, 0.5931, 0.908], ["H", "4c", 0.2112, 0.4382, 0.1652], ["H", "4c", 0.234, 0.9512, 0.524], ["H", "4c", 0.2374, 0.8952, 0.0756], ["H", "4c", 0.2498, 0.7397, 0.3136], ["O", "4c", 0.0863, 0.2685, 0.4502], ["O", "4c", 0.0863, 0.9507, 0.8129], ["O", "4c", 0.0945, 0.6642, 0.5209], ["O", "4c", 0.1485, 0.86, 0.9612], ["O", "4c", 0.2244, 0.1391, 0.5349], ["N", "4c", 0.0024, 0.871, 0.6336], ["N", "4c", 0.1655, 0.5599, 0.7292], ["N", "4c", 0.2293, 0.478, 0.8847], ["N", "4c", 0.2428, 0.7542, 0.2498]]}}, "measured": ["Measured at an unlisted temperature: a = 19.008 Å, b = 5.073 Å, c = 13.672 Å and β = 101.11° (Saraswathi and Vijayan, Acta Crystallographica B, 2001; COD 2103745). The relaxed volume is 6.4% smaller. In the measured cell, the relaxed fractional coordinates put every atom but H within 0.29 Å of its measured place, and every H within 0.35 Å. A measured place of H is often rough, above all where it was found with X-rays, which hardly see H and put it too near the atom that it is bonded to."], "notes_on_the_results": {"notes": ["DFT reaches this structure both by itself and after a learned potential has taken the relaxation's first steps. No distortion of lower symmetry was looked for, except any that an order of spins or orbitals brings, so the crystal may be unstable against one.", "Its volume ends 6% smaller than in the measured structure from which it began. The calculation leaves out thermal and zero-point expansion.", "The strongest bonds, judged by their lengths, form separate C₆H₁₅O₂N₄, C₅H₆O₄ and H₂O groups, and the shortest contact between those is H–O at 1.64 Å. That joins two of one kind of part, and not parts of different kinds. Between atoms other than H it is O–N at 2.69 Å.", "No moments survive from a start with parallel spins.", "The band gap is direct, at Γ. The valence bands are as high at the zone-boundary point k = (0, 0, 0.5), to within 0.01 eV. Here k is in the reciprocal axes of the conventional cell."]}, "run_times": {"relaxation_and_ground_state": ["The learned potential PET-MAD, first guess at the structure, which DFT may not use (75 atoms): 48 s on 4 vCPUs (AMD EPYC).", "r²SCAN+rVV10 single point, 2 runs (75 atoms, 25 k-points, spin-polarised): 12 to 30 s each on 16 vCPUs (AMD EPYC).", "r²SCAN+rVV10 relaxation, 4 runs (75 atoms): from 11 s (15 k-points, 6 steps) to 46 s (80 k-points, 2 steps) on 16 vCPUs, summing to 1.7 min.", "r²SCAN+rVV10 single point with band energies, 2 runs (75 atoms, 25 k-points): 10 s (bands at 10 k-points) and 40 s (bands at 34 k-points) on 16 vCPUs.", "Together these used 55 vCPU-minutes."]}}